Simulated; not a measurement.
{"formula": "Zr2Nb", "space_group": "C2/m", "property": "plasma frequency and Fermi velocity", "method": {"name": "r²SCAN", "program": "The DFT code and BoltzTraP2 26.3.1", "known_error": "In our tests on 28 metals, its plasma frequencies missed the measured ones by 13% in the median and were mostly too high, most of all in the magnets Fe and FeSn, at 1.7 and 2.6 times the measured."}, "notes": ["BoltzTraP2 interpolated the bands from 3302 irreducible k-points. The sums over the Fermi surface are at 300 K, without spin–orbit coupling. The plasma frequency is Drude's, unscreened. All electrons are taken to have one mean free path λ, which isn't calculated. Correlations that make electrons heavier are left out."], "caution": "The crystal's structure or ground state is in some doubt; see the notes after the results.", "values": {"plasma_frequency_eV": 4.0, "rms_fermi_velocity_1e5_m_per_s": 3.22, "resistivity_times_mean_free_path_1e-16_ohm_m2": 10.9, "lowest_plasma_frequency_eV": 3.59, "highest_plasma_frequency_eV": 4.4, "resistivity_times_mean_free_path_along_best_axis_1e-16_ohm_m2": 9.09, "resistivity_times_mean_free_path_along_worst_axis_1e-16_ohm_m2": 13.0}, "structure": {"cell": {"a": 10.475, "b": 4.925, "c": 6.07, "beta": 124.97}, "sites": [["Zr", "4i", 0.0319, 0, 0.2812], ["Zr", "4i", 0.3297, 0, 0.9155], ["Nb", "4i", 0.3566, 0, 0.4327]], "relaxed_in": "r²SCAN", "starting_structure": "a calculated one from the Alexandria database"}, "ground_state": {"method": "r²SCAN", "program": "dft", "energy_above_hull_meV_per_atom": 75, "magnetic_order": "none"}, "notes_on_the_results": {"notes": ["The plasma frequency is 4.40 eV along b, 3.97 normal to the bc plane and 3.59 along c, with a root mean square of 4.00. On their own k-mesh, these sums have 1.27 states per eV and atom at the Fermi level.", "The resistivity times λ is 9.09 × 10⁻¹⁶ Ω m² along b, 11.2 at 7° from the normal to the bc plane and 13.0 at 7° from c, with a harmonic mean of 10.9.", "The remaining notes are on the crystal's structure and ground state.", "Another structure of this formula, one from Alexandria in space group P4/nmm, lies 9 meV per atom below the crystal."]}, "run_times": {"this_property": ["r²SCAN single point with band energies (6 atoms, 384 k-points, bands at 164 k-points): 23 s on 4 vCPUs (AMD EPYC).", "r²SCAN single point with band energies, 7 runs (6 atoms, 384 k-points): from 10 s (bands at 320 k-points) to 18 s (bands at 1,651 k-points) on 16 vCPUs (AMD EPYC), summing to 98 s.", "BoltzTraP2, band interpolation and Boltzmann transport, 3 runs (6 atoms, 7 bands): from 5 s (426 irreducible k-points) to 9 s (1,171 irreducible k-points) on 4 vCPUs (AMD EPYC), summing to 20 s.", "BoltzTraP2, band interpolation and Boltzmann transport (6 atoms, 7 bands, 3,302 irreducible k-points): 29 s on 32 vCPUs (AMD EPYC).", "Together these used 44 vCPU-minutes."]}}